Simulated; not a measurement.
{"material": "amorphous SiO₂/largely crystalline HfO₂ with an oxide layer of 50% Sc and 50% Ta, at 10.9×10¹⁴ cations/cm²", "family": "thinner and thicker dipole layers between amorphous silica and largely crystalline hafnia", "design": {"dopant": "Ta", "codopant": "Sc", "share": 50, "cations": 12}, "added_cations_1e14_per_cm2": {"Sc": 5.44, "Ta": 5.44}, "method": "Learned potentials made this structure. NEP89 quenched the two films, and PET-MAD relaxed them, and then, with every mass set to 25 u, melted the middle of the stack at 5000 K, held it at 3200 K for 4.5 ps, cooled it to 1400 K in 9 ps and then to 100 K, and relaxed it. r²SCAN at 500 eV (PAW, Γ point, dipole correction) then relaxed it for up to 12 steps, towards 0.12 eV/Å. Atoms tagged 0 stayed where the potentials put them, and those tagged 2 moved as one body. The undoped stacks' and crystalline oxides' values were calculated beforehand in the DFT code, with the same PAW files. A threshold shift is the vacuum step of a blank, which is the same stack with a layer of HfO₂, less this stack's. The blank's layer has as many cations as this one. What HSE06 adds to the blank is taken from a blank with eight. No cell was tested for whether bonds still join the silica to the hafnia.", "check_against_measurements": "At this dose the method failed its check. With La, Al and Y, mean shifts from the blank were 0.37 V off, where predicting no shift gives 0.29, though the three came out in the measured order. From the stack with no layer, which wasn't the check's zero, they were 0.20 V off. The measured values were interpolated or scaled from other doses, and the other elements and quantities are unchecked at this one. Measured with Sc alone, in other stacks: −0.05 V for a whole film of its oxide, with fixed charge taken out (Adachi et al., ECS Transactions 11(4), 157, 2007). Measured with Ta alone, in other stacks: about +0.1 V from a cap of unknown dose (Sato et al., VLSI Symposium 2008).", "limits": "There is no silicon channel, gate metal or fixed charge, and the layer was put at the interface by hand. The potentials have no explicit long-range electrostatics. PET-MAD's energies favour large dipoles more than r²SCAN's do, so it probably exaggerates differences between layers. The slab's free faces can set its gap. The melt's height is fixed by an assumed volume for each oxide, which the added thickness mostly repeats.", "note": "This is one small glass. Its step scatters from glass to glass by 0.6 to 1.2 V, depending on the layer, so only the mean of many is a prediction. A state's shares are as the DFT code divides it among the atoms, and another division would give other shares.", "zero_of_the_shifts": "The blank only adds HfO₂ to HfO₂, which should shift nothing, yet its vacuum step lies 0.41 ± 0.05 V from that of the stack with no layer, for an unknown cause. So the zero of these shifts is unsure by about that much, and those from the blank were mostly more negative than the measured ones. This layer's mean shift is negative from the blank and positive from the stack with no layer, so the calculation doesn't show which way it moves a threshold.", "threshold_shift_of_all_cells_V": {"mean": -0.111, "standard_error": 0.075, "cells": 128, "mean_from_the_stack_with_no_layer": 0.299}, "r2SCAN": {"vacuum_step_hafnia_less_silica_eV": -1.934, "slab_gap_eV": 3.725, "highest_filled_state_shares": {"Si": 0.01, "O": 0.96, "Hf": 0.01, "Ta": 0.01, "Sc": 0.01}, "lowest_empty_state_shares": {"Si": 0.0, "O": 0.34, "Hf": 0.09, "Ta": 0.5, "Sc": 0.06}, "threshold_shift_V": -0.211, "largest_force_left_eV_per_angstrom": 0.156, "dopants": {"Sc": {"effective_coordination_number": 5.0, "oxygen_bond_angstrom": 2.092, "share_of_its_oxygens_on_Si": 0.21, "share_of_its_oxygens_on_Hf": 0.59}, "Ta": {"effective_coordination_number": 5.2, "oxygen_bond_angstrom": 1.95, "share_of_its_oxygens_on_Si": 0.3, "share_of_its_oxygens_on_Hf": 0.4}}, "Si_O_Si_bridges": 41, "oxygens_on_one_Si": 13, "O_O_bonds": 0}, "structure_from_the_learned_potentials": {"cell_angstrom": [10.5, 10.5, 30.0], "elements": "Si O O Si O O Si O O O O O O O O O O O Si Si O Si O O O O Si Si O O Si O O Si Si O Si O Si Si O O O O Si Si O O O O O O O Si Si O O O Si Si Si O O Si O O O Si O O O Si O Hf Hf O Hf O O O Hf O O Hf O O O O O O Hf Hf Hf O O O O Hf O Hf Hf O O Hf Hf O O Hf O Hf Hf O Hf O Hf O Hf O O O O O Hf O O Hf O O O Hf O O O O O O O O O O O Hf O Hf Ta O Ta O O Sc O O O O O O O O Sc Ta Ta O O O Sc Sc Sc O O O O O O Ta O O O O Sc Ta", "tags": "110110010111001001101111011001000100010100000111100100100011011010001010111222122112212221121211222211121221122221121111221122121121211221221112111111111111111111111111111111111111", "positions_angstrom": [[3.857, 9.848, 11.332], [3.529, 6.666, 9.59], [6.627, 9.704, 5.202], [9.493, 0.437, 10.44], [7.547, 6.201, 12.192], [6.718, 4.893, 7.396], [4.509, 2.993, 8.109], [5.913, 2.879, 8.931], [7.6, 8.615, 7.494], [10.053, 7.123, 13.983], [5.271, 6.256, 11.494], [8.161, 10.178, 9.728], [5.556, 5.339, 5.059], [1.045, 4.351, 5.72], [4.093, 9.872, 9.708], [8.348, 3.036, 8.059], [1.243, 9.675, 5.333], [7.124, 4.96, 9.9], [0.21, 5.615, 10.307], [0.204, 8.68, 6.11], [3.576, 8.261, 11.69], [8.55, 1.874, 13.15], [2.658, 0.231, 11.906], [0.894, 7.053, 9.807], [4.457, 6.346, 7.178], [9.179, 0.889, 11.979], [3.721, 6.741, 11.183], [7.862, 9.688, 6.279], [9.864, 2.401, 6.022], [9.744, 4.765, 9.246], [4.021, 10.445, 8.219], [7.293, 3.114, 5.611], [2.915, 6.08, 5.086], [0.132, 3.355, 9.425], [3.371, 5.82, 8.241], [4.822, 3.277, 6.53], [7.117, 3.914, 8.64], [7.112, 1.199, 13.501], [1.555, 5.878, 5.975], [6.776, 6.282, 10.766], [3.652, 4.265, 8.659], [3.831, 10.454, 5.098], [1.917, 5.953, 7.556], [3.85, 1.557, 8.308], [6.113, 4.17, 6.057], [0.608, 8.224, 14.322], [6.738, 7.713, 9.94], [9.919, 5.922, 11.645], [5.212, 10.334, 12.088], [1.891, 1.73, 5.951], [5.171, 9.845, 7.237], [1.125, 4.202, 10.475], [8.015, 0.734, 6.768], [0.844, 2.901, 6.456], [9.5, 2.943, 15.744], [9.223, 9.119, 5.601], [2.683, 10.059, 7.383], [0.941, 3.118, 8.069], [0.107, 8.4, 9.266], [7.812, 8.654, 9.127], [2.395, 0.167, 5.896], [2.808, 5.768, 12.087], [3.333, 4.545, 17.592], [8.362, 2.306, 6.588], [0.142, 9.76, 10.203], [4.749, 7.971, 5.18], [0.517, 7.113, 5.718], [4.431, 6.442, 5.564], [9.129, 7.767, 9.369], [0.293, 8.938, 7.716], [10.02, 1.888, 9.839], [5.069, 9.499, 5.638], [7.715, 2.143, 19.176], [6.347, 2.023, 20.767], [6.356, 8.923, 17.221], [3.717, 9.048, 23.122], [4.834, 7.299, 23.41], [6.199, 0.296, 24.883], [5.65, 8.545, 19.099], [3.715, 5.553, 23.122], [4.832, 0.298, 23.408], [7.597, 3.848, 21.04], [5.978, 5.393, 16.524], [7.498, 9.042, 24.511], [3.717, 2.05, 23.12], [9.642, 9.025, 19.44], [8.967, 5.545, 23.122], [6.243, 2.042, 22.924], [8.642, 0.292, 24.933], [10.291, 3.714, 21.307], [9.198, 7.044, 18.888], [2.249, 9.046, 24.515], [1.122, 5.414, 20.883], [3.393, 3.8, 24.934], [3.016, 8.786, 20.231], [5.081, 3.745, 21.255], [8.642, 3.791, 24.932], [4.832, 3.801, 23.408], [8.647, 7.294, 24.939], [7.494, 2.042, 24.509], [3.613, 0.277, 19.581], [5.18, 5.454, 19.315], [0.746, 9.671, 13.766], [2.246, 2.048, 24.51], [3.276, 9.107, 16.325], [0.95, 3.799, 24.884], [8.969, 9.042, 23.122], [1.084, 9.227, 20.698], [2.396, 2.043, 18.921], [10.086, 7.294, 23.414], [10.082, 3.794, 23.409], [0.998, 9.037, 22.931], [7.497, 5.543, 24.511], [7.804, 7.548, 17.385], [6.522, 8.909, 20.853], [3.398, 7.301, 24.941], [1.165, 2.018, 20.814], [7.735, 7.261, 20.564], [7.422, 10.403, 18.211], [4.988, 2.079, 19.243], [6.245, 9.04, 22.927], [6.205, 7.294, 24.884], [3.776, 3.916, 19.507], [2.339, 3.659, 20.953], [6.2, 3.797, 24.882], [2.246, 5.549, 24.514], [10.266, 0.339, 21.182], [0.993, 2.042, 22.926], [9.843, 0.356, 17.488], [8.993, 3.742, 19.633], [6.244, 5.544, 22.926], [1.741, 7.826, 15.377], [0.995, 5.542, 22.928], [2.472, 5.071, 15.361], [7.964, 5.262, 18.746], [3.393, 0.3, 24.933], [8.966, 2.041, 23.118], [5.105, 0.229, 21.138], [0.955, 7.293, 24.89], [0.951, 0.298, 24.884], [7.636, 0.163, 20.804], [6.477, 5.584, 20.761], [5.194, 7.266, 21.318], [10.083, 0.293, 23.409], [4.502, 4.447, 16.034], [6.361, 8.522, 13.778], [2.419, 4.514, 13.548], [3.954, 10.205, 14.502], [2.626, 2.684, 13.616], [3.984, 7.268, 19.364], [10.369, 5.306, 19.362], [5.124, 2.732, 16.237], [10.234, 2.033, 19.282], [2.699, 5.824, 19.842], [8.121, 2.874, 16.621], [0.302, 7.32, 21.118], [4.961, 8.105, 16.068], [10.227, 6.61, 17.224], [6.597, 1.675, 17.178], [1.051, 1.143, 17.546], [5.84, 10.257, 13.922], [4.211, 10.186, 17.724], [4.606, 4.996, 14.124], [2.813, 7.593, 17.667], [8.0, 5.576, 16.514], [1.645, 6.2, 16.892], [6.058, 6.497, 13.661], [1.496, 10.244, 18.869], [9.51, 1.872, 14.497], [0.601, 4.617, 13.413], [0.353, 2.728, 16.631], [1.942, 0.363, 16.106], [7.704, 5.948, 14.554], [8.974, 0.354, 19.288], [8.544, 3.51, 12.813], [2.348, 0.487, 21.207], [6.397, 0.053, 15.858], [9.465, 4.51, 15.285], [2.246, 0.645, 13.756], [9.194, 5.319, 13.328]]}, "structure_after_r2SCAN": {"cell_angstrom": [10.5, 10.5, 30.0], "elements": "Si O O Si O O Si O O O O O O O O O O O Si Si O Si O O O O Si Si O O Si O O Si Si O Si O Si Si O O O O Si Si O O O O O O O Si Si O O O Si Si Si O O Si O O O Si O O O Si O Hf Hf O Hf O O O Hf O O Hf O O O O O O Hf Hf Hf O O O O Hf O Hf Hf O O Hf Hf O O Hf O Hf Hf O Hf O Hf O Hf O O O O O Hf O O Hf O O O Hf O O O O O O O O O O O Hf O Hf Ta O Ta O O Sc O O O O O O O O Sc Ta Ta O O O Sc Sc Sc O O O O O O Ta O O O O Sc Ta", "tags": "110110010111001001101111011001000100010100000111100100100011011010001010111222122112212221121211222211121221122221121111221122121121211221221112111111111111111111111111111111111111", "positions_angstrom": [[3.92, 9.781, 11.255], [3.556, 6.67, 9.582], [6.627, 9.704, 5.202], [9.548, 0.402, 10.397], [7.62, 6.131, 12.174], [6.718, 4.893, 7.396], [4.509, 2.993, 8.109], [5.909, 2.885, 8.931], [7.6, 8.615, 7.494], [10.001, 6.985, 14.058], [5.322, 6.22, 11.48], [8.21, 10.153, 9.709], [5.556, 5.339, 5.059], [1.045, 4.351, 5.72], [4.094, 9.763, 9.643], [8.348, 3.036, 8.059], [1.243, 9.675, 5.333], [7.16, 4.944, 9.897], [0.259, 5.598, 10.308], [0.204, 8.68, 6.11], [3.672, 8.218, 11.706], [8.609, 1.825, 13.06], [2.699, 0.16, 11.776], [0.932, 7.034, 9.799], [4.457, 6.346, 7.178], [9.274, 0.831, 11.944], [3.778, 6.706, 11.169], [7.862, 9.688, 6.279], [9.864, 2.401, 6.022], [9.778, 4.756, 9.264], [4.021, 10.445, 8.219], [7.293, 3.114, 5.611], [2.915, 6.08, 5.086], [0.154, 3.342, 9.433], [3.371, 5.82, 8.241], [4.822, 3.277, 6.53], [7.117, 3.914, 8.64], [7.162, 1.172, 13.372], [1.555, 5.878, 5.975], [6.829, 6.263, 10.769], [3.652, 4.265, 8.659], [3.831, 10.454, 5.098], [1.917, 5.953, 7.556], [3.85, 1.557, 8.308], [6.113, 4.17, 6.057], [0.671, 8.02, 14.214], [6.783, 7.692, 9.948], [9.992, 5.934, 11.652], [5.3, 10.349, 11.884], [1.891, 1.73, 5.951], [5.171, 9.845, 7.237], [1.165, 4.171, 10.484], [8.015, 0.734, 6.768], [0.844, 2.901, 6.456], [9.675, 2.788, 15.687], [9.223, 9.119, 5.601], [2.683, 10.059, 7.383], [0.941, 3.118, 8.069], [0.137, 8.373, 9.254], [7.841, 8.63, 9.118], [2.395, 0.167, 5.896], [2.834, 5.738, 12.038], [3.458, 3.713, 17.175], [8.362, 2.306, 6.588], [0.195, 9.735, 10.18], [4.749, 7.971, 5.18], [0.517, 7.113, 5.718], [4.431, 6.442, 5.564], [9.161, 7.742, 9.346], [0.293, 8.938, 7.716], [10.041, 1.873, 9.819], [5.069, 9.499, 5.638], [7.823, 1.504, 18.832], [6.439, 1.448, 20.371], [6.563, 8.378, 16.833], [3.791, 8.464, 22.676], [4.908, 6.716, 22.965], [6.273, -0.287, 24.437], [5.831, 7.858, 18.652], [3.789, 4.969, 22.677], [4.906, -0.286, 22.962], [7.662, 3.257, 20.591], [5.853, 4.991, 16.368], [7.572, 8.458, 24.066], [3.791, 1.466, 22.675], [9.718, 8.532, 19.172], [9.041, 4.962, 22.677], [6.317, 1.458, 22.479], [8.716, -0.292, 24.488], [10.354, 3.177, 20.838], [9.415, 6.574, 18.607], [2.323, 8.463, 24.07], [1.169, 4.821, 20.361], [3.467, 3.216, 24.489], [3.079, 8.194, 19.782], [5.132, 3.063, 20.844], [8.716, 3.207, 24.487], [4.906, 3.217, 22.963], [8.721, 6.71, 24.494], [7.568, 1.458, 24.063], [3.695, -0.335, 19.152], [5.218, 4.842, 19.009], [0.802, 9.449, 13.606], [2.32, 1.465, 24.065], [3.536, 8.625, 15.831], [1.024, 3.215, 24.439], [9.042, 8.458, 22.676], [1.176, 8.668, 20.264], [2.535, 1.447, 18.595], [10.16, 6.71, 22.968], [10.156, 3.21, 22.964], [1.071, 8.453, 22.486], [7.571, 4.959, 24.066], [8.047, 7.006, 17.067], [6.648, 8.362, 20.423], [3.472, 6.717, 24.496], [1.283, 1.47, 20.418], [7.873, 6.77, 20.324], [7.522, 9.771, 17.95], [5.18, 1.529, 18.72], [6.319, 8.456, 22.482], [6.279, 6.71, 24.439], [3.895, 3.27, 19.092], [2.43, 3.167, 20.523], [6.274, 3.213, 24.437], [2.32, 4.965, 24.069], [10.366, -0.182, 20.773], [1.067, 1.458, 22.481], [9.913, -0.133, 17.122], [9.027, 3.178, 19.116], [6.318, 4.96, 22.481], [1.926, 7.533, 15.064], [1.069, 4.959, 22.483], [2.608, 4.806, 15.184], [7.982, 4.857, 18.563], [3.466, -0.284, 24.487], [9.04, 1.457, 22.673], [5.17, -0.338, 20.674], [1.029, 6.709, 24.444], [1.025, -0.285, 24.438], [7.737, -0.373, 20.508], [6.646, 5.059, 20.339], [5.281, 6.717, 20.886], [10.156, -0.291, 22.964], [4.591, 3.922, 15.63], [6.659, 8.469, 13.334], [2.444, 4.341, 13.375], [4.125, 9.95, 14.241], [2.697, 2.502, 13.536], [4.148, 6.676, 19.009], [10.457, 4.646, 18.78], [5.496, 2.294, 15.759], [10.356, 1.485, 18.904], [2.613, 5.29, 19.082], [8.409, 2.764, 16.77], [0.348, 6.708, 20.615], [5.282, 7.658, 15.383], [10.889, 6.769, 17.396], [6.659, 1.176, 16.957], [1.12, 0.642, 17.202], [6.019, 10.118, 13.656], [4.434, 9.595, 17.342], [4.696, 4.724, 13.86], [3.392, 7.03, 17.165], [7.834, 5.019, 16.373], [1.966, 5.713, 16.95], [6.054, 6.46, 13.657], [1.579, 9.696, 18.467], [9.491, 1.754, 14.448], [0.628, 4.496, 13.339], [0.569, 2.365, 16.412], [2.126, -0.081, 15.822], [7.654, 5.678, 14.491], [9.088, -0.177, 18.974], [8.623, 3.441, 12.73], [2.429, -0.11, 20.804], [6.592, -0.355, 15.626], [9.562, 4.362, 15.27], [2.323, 0.442, 13.633], [9.217, 5.253, 13.278]]}, "run_times": ["melt and quench of 2 cells with the learned potential PET-MAD, 64 runs (180 atoms): 2,666 to 7,675 s each on 4 vCPUs (AMD EPYC, Intel Xeon).", "r²SCAN relaxation, 128 runs (180 atoms): 144 to 955 s each on 16 vCPUs (AMD EPYC, Intel Xeon).", "HSE06 single point, 4 runs (180 atoms): 532 to 933 s each on 16 vCPUs (AMD EPYC)."]}